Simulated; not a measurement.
{"film": "amorphous In–Ga–Zn oxide (In:Ga:Zn = 1:4:1)", "defect": "an oxygen vacancy", "method": "Plane-wave PAW DFT in VASP 6.6.1, with the potentials In_d, Ga_d_GW, Zn, O and H, at 450 eV, in a periodic amorphous cell of about 72 metal atoms, made self-consistent at the one k-point (¼, ¼, ¼). Each run begins with a rough one in PBEsol, which in a charged cell gives a BRMIX warning, as it starts from neutral atoms. Every run is a single point at a structure that r²SCAN relaxed in our DFT code, in a cell that a learned potential had quenched. A defect's structure is a minimum from a search about one site. It needn't be the lowest there, nor its charge the stable one. The cell has one defect for about 100 O, and a uniform background cancels any charge. Its O are matched to the perfect film's by the least movement, which also names any vacant site, and a distance from the defect is from the nearest of that site and its H. The O K edge is the absorption of X-rays by one O's 1s electron, in the dipole approximation, as the mean of three polarisations. The cell is made self-consistent, without spin, with a whole 1s electron or half of one taken from that O and from the cell, in the meta-GGA r²SCAN or LAK. With that density held, the empty levels are found at four special k-points. A line's energy is its level, plus the cost in total energy of the whole hole in the same functional, plus one constant for each method, which puts crystalline ZnO's highest peak at 537.6 eV, the median of seven published spectra, which span 1.1 eV. Lines are Gaussians, 1 eV wide at half height, and there are no vibrations or excitations of a second electron. Everything is for 528 to 548 eV. The edge is where the cross-section first reaches 0.25 Mb, the mean energy is weighted by it, and a peak is a maximum that stands out by 3% of the highest. An initial-state shift is the depth of r²SCAN's 1s level with no hole, less the mean in the perfect cell. For that, the levels of the half of the atoms that lie furthest from the defect are aligned with the perfect cell's. The O is the hydroxyl's, or at a vacancy the one within 4 Å whose level the vacancy changes most, up or down. It's compared with the O at the same site of the perfect film. A film's spectrum would be the mean over all its O. The initial-state shifts aren't corrected for the charged defect's periodic images or background. In, Ga and Zn count as bonded to O within 2.65, 2.35 and 2.5 Å, and to H within 2.45, 2.2 and 2.25, and H to O within 1.3.", "film's_making": "The film is modelled by 8 cubic, periodic and stoichiometric cells of 174 atoms, with no surface and no hydrogen of their own. A learned potential cooled each from a melt, at 10 K/ps from 1,900 to 700 K, at no pressure. r²SCAN relaxed the cells to zero pressure, though a cube keeps a shear stress of about 1 GPa, and aged them: it put a vacancy (neutral, and +2) or a proton at each O, or a hydride beside each metal atom, relaxed, undid that and relaxed again, and kept any form that was over 0.04 eV lower with no O–O or metal–metal bond. A wider search can still find lower ones. A sputtered or ALD film isn't made so, and its structure may differ.", "known_errors": "At three sites in r²SCAN with a whole hole, a 3×3×3 mesh in place of the four k-points changed the cross-section by 1% on average, and moved the edge and peaks by at most 0.1 eV, though a faint peak can come or go. No larger cell was tried, and no second code has repeated a spectrum.", "lab_check": "Six measured peaks of crystalline β-Ga₂O₃, In₂O₃ and Mg(OH)₂ were compared with our nearest ones. On the scale that we had fixed beforehand, from the highest peaks of ZnO and MgO, r²SCAN's with a whole hole were 1.0 eV off on average, or 30% of the peaks' spacing, which misses our bar of 15%. That matched different peaks of MgO, so after seeing the spectra we set the scale here on ZnO alone. On it the miss is 0.5 eV (15%) with a whole hole in either functional, which is no fresh test. Half a hole does as well on the oxides, but gives no separate first peak in the hydroxide. The heights weren't checked, and we found no measured spectrum of a film like these or of a defect.", "series": "O K edges: oxygen vacancies in amorphous In–Ga–Zn oxide (In:Ga:Zn = 1:4:1)", "cell": {"name": "cell 7, site 161", "atoms_with_no_defect": "In12 Ga48 Zn12 O102", "side_Å": 12.89, "film's_density_g/cm³": 5.53}, "charge": "+2", "metals_about_the_vacant_site_in_the_perfect_film": "InGa3", "atoms_within_4_Å_of_the_defect_or_described_below,_by_their_numbers_in_this_cell,_xyz_in_Å": "the vacant site: 0.00 0.00 0.00; O 157: -1.23 -0.51 1.40; O 152: -0.61 1.75 -0.73; Ga 35: -1.82 0.92 0.34; Ga 12: -0.27 -1.99 0.97; Ga 50: 2.33 -0.06 0.27; O 138: 1.50 -1.49 1.15; O 165: 1.95 -0.50 -1.50; In 10: 0.61 1.05 -2.21; O 159: -0.74 -2.50 -0.82; O 93: 2.10 1.71 0.78; O 119: -2.86 -0.39 -0.76; Ga 43: -1.95 -1.54 -1.89; O 162: -0.93 -0.47 -2.96; Zn 62: -0.20 3.58 -0.10; Ga 55: 1.39 2.16 2.52; O 136: -2.48 1.75 1.99; O 124: -0.18 3.17 1.77; Zn 61: -2.33 -0.01 2.92; O 85: 2.40 2.19 -2.07; O 102: -3.27 2.11 -0.39", "about_this_form": ["The film doesn't go back once this defect is undone, so its changes include a lasting rearrangement."], "O": "atom 138", "is": "the most changed O within 4 Å", "neighbours_(and_how_many_O_each_metal_has)": "Ga at 1.85 Å (4 O), Ga at 1.87 Å (4 O), Ga at 1.91 Å (5 O)", "from_the_defect_Å": 2.41, "in_the_perfect_film": "Ga at 1.86 Å (5 O), Ga at 1.88 Å (5 O), Ga at 1.91 Å (5 O)", "moved_from_there_Å": 0.19, "initial-state_shift_in_r²SCAN_eV": 0.52, "of_which_the_change_from_the_perfect_film_eV": 0.75, "absorption_in_the_perfect_film": {"cross-section_in_Mb_at_every_0.5_eV_from_528_eV": {"r²SCAN, whole hole": "0.00 0.00 0.00 0.00 0.00 0.00 0.01 0.03 0.09 0.19 0.34 0.56 0.83 1.04 1.15 1.14 1.05 0.85 0.72 0.74 0.66 0.60 0.62 0.63 0.62 0.57 0.48 0.45 0.49 0.47 0.42 0.36 0.35 0.39 0.45 0.45 0.46 0.48 0.48 0.47 0.50", "r²SCAN, half a hole": "0.00 0.00 0.00 0.00 0.00 0.01 0.03 0.07 0.12 0.19 0.27 0.40 0.60 0.85 1.03 1.17 1.14 1.00 0.98 0.96 0.85 0.77 0.74 0.77 0.77 0.71 0.62 0.60 0.61 0.56 0.49 0.43 0.45 0.50 0.49 0.50 0.53 0.54 0.54 0.56 0.59", "LAK, whole hole": "0.00 0.00 0.00 0.00 0.00 0.00 0.01 0.04 0.10 0.21 0.36 0.58 0.84 1.05 1.18 1.14 1.01 0.78 0.67 0.67 0.59 0.56 0.59 0.60 0.59 0.55 0.47 0.45 0.48 0.44 0.38 0.35 0.35 0.39 0.43 0.45 0.46 0.48 0.47 0.47 0.48"}, "peaks_in_eV_(and_Mb)": {"r²SCAN, whole hole": "535.2 (1.16), 542.1 (0.49)", "r²SCAN, half a hole": "535.7 (1.19)", "LAK, whole hole": "535.1 (1.18), 539.4 (0.60)"}, "edge_eV": {"r²SCAN, whole hole": 532.71, "r²SCAN, half a hole": 532.9, "LAK, whole hole": 532.65}, "mean_energy_eV": {"r²SCAN, whole hole": 539.18, "r²SCAN, half a hole": 539.52, "LAK, whole hole": 539.14}}, "absorption_with_the_defect": {"cross-section_in_Mb_at_every_0.5_eV_from_528_eV": {"r²SCAN, whole hole": "0.00 0.00 0.00 0.00 0.00 0.00 0.00 0.02 0.07 0.16 0.29 0.44 0.64 0.97 1.14 1.07 0.98 0.94 0.89 0.90 0.99 0.94 0.84 0.80 0.72 0.62 0.49 0.41 0.38 0.36 0.33 0.34 0.34 0.32 0.31 0.30 0.34 0.40 0.40 0.39 0.39", "r²SCAN, half a hole": "0.00 0.00 0.00 0.00 0.00 0.00 0.01 0.04 0.11 0.17 0.24 0.30 0.44 0.67 0.91 1.03 1.03 1.00 1.01 1.13 1.15 1.07 1.07 1.05 1.03 0.88 0.70 0.62 0.55 0.48 0.46 0.45 0.42 0.39 0.37 0.39 0.44 0.46 0.45 0.45 0.44", "LAK, whole hole": "0.00 0.00 0.00 0.00 0.00 0.00 0.00 0.03 0.08 0.17 0.30 0.45 0.69 1.01 1.12 1.07 1.00 0.93 0.85 0.86 0.94 0.89 0.79 0.73 0.65 0.58 0.47 0.39 0.36 0.34 0.32 0.34 0.35 0.32 0.31 0.31 0.35 0.40 0.40 0.38 0.39"}, "peaks_in_eV_(and_Mb)": {"r²SCAN, whole hole": "535.0 (1.14), 538.1 (1.00)", "r²SCAN, half a hole": "535.7 (1.04), 537.8 (1.16)", "LAK, whole hole": "534.9 (1.12), 538.1 (0.94)"}, "edge_eV": {"r²SCAN, whole hole": 532.85, "r²SCAN, half a hole": 533.1, "LAK, whole hole": 532.8}, "mean_energy_eV": {"r²SCAN, whole hole": 538.94, "r²SCAN, half a hole": 539.44, "LAK, whole hole": 538.89}}, "change_from_the_perfect_film_eV": {"edge": {"r²SCAN, whole hole": 0.14, "r²SCAN, half a hole": 0.2, "LAK, whole hole": 0.15}, "mean energy": {"r²SCAN, whole hole": -0.24, "r²SCAN, half a hole": -0.08, "LAK, whole hole": -0.25}}, "run_times": ["r²SCAN ground state, with core levels and field gradients, in VASP, 2 runs (173 to 174 atoms): 877 to 881 s each on 16 vCPUs (AMD EPYC).", "r²SCAN single point with a core hole, and its absorption at that density, in VASP, 2 runs (173 to 174 atoms): 2,272 to 2,684 s each on 16 vCPUs (Intel Xeon).", "r²SCAN single point with half a core hole, and its absorption at that density, in VASP, 2 runs (173 to 174 atoms): 2,161 to 2,956 s each on 16 vCPUs (AMD EPYC, Intel Xeon).", "LAK single point with a core hole, and its absorption at that density, in VASP, 2 runs (173 to 174 atoms): 3,092 to 3,312 s each on 16 vCPUs (AMD EPYC).", "LAK ground state, with core levels and field gradients, in VASP, 2 runs (173 to 174 atoms): 673 to 701 s each on 16 vCPUs (AMD EPYC, Intel Xeon)."]}